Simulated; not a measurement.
{"material": "amorphous CaO on InP", "family": "amorphous insulators on silicon, germanium and other cubic channels", "design": {"channel": "InP", "host": "Ca", "guest": null, "share": 0.3, "nitrogen": 0}, "what": "one periodic stack of amorphous CaO and InP(001), with two interfaces", "formula": "Ca77In48O89P40", "method": "A stack is periodic, with two abrupt interfaces on InP(001), and has no native oxide, interlayer, hydrogen or fixed charge. Both of the channel's faces end in In. The insulator has just enough extra anions to take the electrons of the faces' cut bonds. The insulator was melted and quenched between the faces by the learned potential PET-MAD, with every mass set to 25 u, under restraints that keep the channel whole, its back bonds free of anions, the anions apart and the film unpolarised. Then r²SCAN relaxed it for up to about eight steps at one k-point, with the channel's inner planes held, and lined up the two sides by the potentials at their atoms. The insulator's edges are medians over 6 cells of the glass alone, which PET-MAD quenched and r²SCAN relaxed. They are from PBE0 with 1/ε∞ of exact exchange, in one snapshot of PET-MAD's zero-point and 300 K vibrations. The channel's edges are HSE06's at r²SCAN's lattice, with the valence edge raised as spin–orbit coupling raises r²SCAN's. The code is our DFT code, but for the channel's lattice and spin–orbit shift and the glass's ε∞, which are VASP's.", "check_against_measurements": {"summary": "This method failed its check, against internal photoemission from one group on 12 channels and photoemission from seven groups on silicon. Between channels, a change in the insulator's conduction edge over the channel's valence edge was 0.68 eV off (root mean square), where 0.5 was allowed and predicting no change gives 0.70. A change of insulator was 0.69 eV off for electrons, against 0.64, and 0.87 for holes, against 0.92. Without silica, both were about twice as far off as predicting no change. Against internal photoemission, the conduction edges of insulators other than silica lay 0.5 eV too low on silicon, on average, and 0.5 eV too high on germanium. Barriers for holes were 0.7 eV too high on average, and Al₂O₃'s and HfO₂'s on silicon 0.9 to 2.3 eV too high. Nine of the alloy channels weren't compared, SiGe among them. The channel's gap, which the barrier for electrons subtracts, is unchecked, as are the density, the permittivity and the bonds.", "properties": {}}, "caveats": ["The potential feels no long-range field, and it sets where the ions near the interface end up, and so the interface's dipole. Melting eight pairs again in r²SCAN moved their mean barriers by up to 0.7 eV, and the standard errors leave that out.", "A stack has a gap if r²SCAN gives it over 0.3 eV at its one k-point. The others are averaged in, and the mean is unsound if they are the majority.", "By our own rule, a cell is partly crystallised if its cations' strongest Bragg peak is over half a perfect crystal's. Glassy ones have 0.15 to 0.4 of it, and some lie between.", "The hybrid's gaps of these glasses can miss those of real films by about 2 eV either way. Silica's is 9.9 eV against a measured 8.9 (Afanas'ev and Stesmans, 2000)."], "this_stack": {"electron_barrier_ev": 1.888, "hole_barrier_ev": 1.551, "r2scan_gap_at_one_k_point_ev": 1.697}, "mean_of_all_stacks": {"electron_barrier_ev": 1.958, "hole_barrier_ev": 1.481, "percent_with_a_gap": 100.0}, "partly_crystallised": false, "strongest_bragg_peak_of_the_cations": 0.169, "mean_atom_of_the_channel_faces": {"bonds_to_insulator_anions": 2.25, "bonds_to_insulator_cations": 0.25, "bonds_along_the_face": 0.0, "share_with_under_four_bonds": 0.0}, "largest_force_left_ev_angstrom": 0.066, "quench_ps": 13.8, "structure_from_learned_potential": {"lattice_angstrom": [[11.81, 0.0, 0.0], [0.0, 11.81, 0.0], [0.0, 0.0, 37.619]], "sites_fractional": [["In", 0.0257, 0.0314, 0.4105], ["In", 0.2382, 0.2543, 0.4013], ["In", 0.0179, 0.5124, 0.3891], ["In", 0.2471, 0.7228, 0.3903], ["In", 0.5258, 0.0252, 0.3899], ["In", 0.7431, 0.2485, 0.3906], ["In", 0.4838, 0.4634, 0.3928], ["In", 0.8008, 0.7902, 0.3921], ["P", 0.1275, 0.3684, 0.3539], ["P", 0.3735, 0.1327, 0.3559], ["P", 0.1308, 0.8815, 0.3604], ["P", 0.3871, 0.6152, 0.3529], ["P", 0.6276, 0.3763, 0.3514], ["P", 0.8896, 0.126, 0.3587], ["P", 0.6389, 0.8794, 0.3538], ["P", 0.8834, 0.6334, 0.3527], ["In", 0.9993, 0.2483, 0.3143], ["In", 0.2532, 0.0008, 0.3168], ["In", 0.0112, 0.7615, 0.3149], ["In", 0.2507, 0.4983, 0.3138], ["In", 0.4967, 0.2476, 0.3137], ["In", 0.7595, 0.0077, 0.3146], ["In", 0.5071, 0.7546, 0.3144], ["In", 0.7545, 0.507, 0.3138], ["P", 0.125, 0.125, 0.2747], ["P", 0.375, 0.375, 0.2747], ["P", 0.125, 0.625, 0.2747], ["P", 0.375, 0.875, 0.2747], ["P", 0.625, 0.125, 0.2747], ["P", 0.875, 0.375, 0.2747], ["P", 0.625, 0.625, 0.2747], ["P", 0.875, 0.875, 0.2747], ["In", 0.0, 0.0, 0.2354], ["In", 0.25, 0.25, 0.2354], ["In", 0.0, 0.5, 0.2354], ["In", 0.25, 0.75, 0.2354], ["In", 0.5, 0.0, 0.2354], ["In", 0.75, 0.25, 0.2354], ["In", 0.5, 0.5, 0.2354], ["In", 0.75, 0.75, 0.2354], ["P", 0.125, 0.375, 0.1962], ["P", 0.375, 0.125, 0.1962], ["P", 0.125, 0.875, 0.1962], ["P", 0.375, 0.625, 0.1962], ["P", 0.625, 0.375, 0.1962], ["P", 0.875, 0.125, 0.1962], ["P", 0.625, 0.875, 0.1962], ["P", 0.875, 0.625, 0.1962], ["In", 0.0, 0.25, 0.157], ["In", 0.25, 0.0, 0.157], ["In", 0.0, 0.75, 0.157], ["In", 0.25, 0.5, 0.157], ["In", 0.5, 0.25, 0.157], ["In", 0.75, 0.0, 0.157], ["In", 0.5, 0.75, 0.157], ["In", 0.75, 0.5, 0.157], ["P", 0.125, 0.125, 0.1177], ["P", 0.375, 0.375, 0.1177], ["P", 0.125, 0.625, 0.1177], ["P", 0.375, 0.875, 0.1177], ["P", 0.625, 0.125, 0.1177], ["P", 0.875, 0.375, 0.1177], ["P", 0.625, 0.625, 0.1177], ["P", 0.875, 0.875, 0.1177], ["In", 0.0002, 0.999, 0.0792], ["In", 0.2623, 0.2392, 0.0794], ["In", 0.0083, 0.4964, 0.0787], ["In", 0.2483, 0.7476, 0.0794], ["In", 0.4989, 0.0033, 0.0781], ["In", 0.7529, 0.2466, 0.0784], ["In", 0.5096, 0.4952, 0.0783], ["In", 0.7512, 0.7456, 0.0787], ["P", 0.1404, 0.3682, 0.0422], ["P", 0.3959, 0.1378, 0.036], ["P", 0.121, 0.8722, 0.0389], ["P", 0.3785, 0.6242, 0.0418], ["P", 0.6391, 0.3735, 0.0366], ["P", 0.8748, 0.1187, 0.0381], ["P", 0.6237, 0.872, 0.0402], ["P", 0.8823, 0.6244, 0.0384], ["In", 0.0224, 0.2356, 0.0052], ["In", 0.2527, 0.0096, 0.0075], ["In", 0.9628, 0.7845, 0.0003], ["In", 0.2986, 0.4595, 0.006], ["In", 0.5452, 0.2558, 0.9859], ["In", 0.7387, 0.0008, 0.0002], ["In", 0.478, 0.7694, 0.0032], ["In", 0.7947, 0.4667, 0.9995], ["O", 0.9422, 0.5077, 0.439], ["Ca", 0.3368, 0.2631, 0.7007], ["O", 0.7833, 0.5948, 0.8245], ["O", 0.4488, 0.6706, 0.8236], ["Ca", 0.9344, 0.8655, 0.7502], ["Ca", 0.7328, 0.9875, 0.5521], ["Ca", 0.5216, 0.7422, 0.4344], ["O", 0.4085, 0.3742, 0.972], ["O", 0.1804, 0.184, 0.5316], ["Ca", 0.8105, 0.4077, 0.819], ["O", 0.1923, 0.0952, 0.4259], ["O", 0.8695, 0.3996, 0.8745], ["Ca", 0.4208, 0.9949, 0.7085], ["Ca", 0.4452, 0.7605, 0.6555], ["Ca", 0.0869, 0.5508, 0.7772], ["Ca", 0.1284, 0.3854, 0.5131], ["O", 0.0439, 0.7422, 0.9531], ["O", 0.7405, 0.6745, 0.7015], ["Ca", 0.5154, 0.8613, 0.8383], ["Ca", 0.6197, 0.8205, 0.725], ["O", 0.3126, 0.8991, 0.6647], ["Ca", 0.2739, 0.2062, 0.4802], ["Ca", 0.1819, 0.1306, 0.9246], ["Ca", 0.7342, 0.7982, 0.6521], ["Ca", 0.0585, 0.6366, 0.4635], ["Ca", 0.2829, 0.5422, 0.7033], ["Ca", 0.482, 0.0026, 0.9388], ["Ca", 0.3446, 0.0383, 0.5441], ["O", 0.4413, 0.1372, 0.6708], ["O", 0.3172, 0.7471, 0.4404], ["O", 0.358, 0.8867, 0.9778], ["Ca", 0.2278, 0.804, 0.7104], ["Ca", 0.6618, 0.0682, 0.6821], ["Ca", 0.431, 0.6121, 0.7647], ["O", 0.7506, 0.827, 0.7719], ["O", 0.1315, 0.1163, 0.9819], ["Ca", 0.1704, 0.0425, 0.7519], ["Ca", 0.4647, 0.2891, 0.5378], ["O", 0.9148, 0.7634, 0.8801], ["O", 0.7148, 0.9653, 0.4949], ["Ca", 0.5545, 0.1947, 0.8488], ["O", 0.446, 0.145, 0.4978], ["O", 0.1511, 0.5968, 0.4139], ["O", 0.5364, 0.7568, 0.4944], ["O", 0.8792, 0.1135, 0.5627], ["Ca", 0.5956, 0.5478, 0.6978], ["O", 0.6007, 0.3645, 0.5088], ["O", 0.5288, 0.9597, 0.5611], ["Ca", 0.0624, 0.3168, 0.6745], ["O", 0.9532, 0.1174, 0.4552], ["Ca", 0.2475, 0.0691, 0.6457], ["O", 0.9811, 0.3929, 0.7943], ["Ca", 0.5235, 0.9623, 0.4932], ["O", 0.7162, 0.7223, 0.4339], ["Ca", 0.9942, 0.2198, 0.7731], ["O", 0.7414, 0.5752, 0.4985], ["O", 0.814, 0.5474, 0.9499], ["Ca", 0.2568, 0.4343, 0.9202], ["O", 0.6386, 0.1307, 0.4174], ["O", 0.305, 0.9077, 0.7515], ["O", 0.4995, 0.8752, 0.8961], ["O", 0.3123, 0.9154, 0.5018], ["O", 0.1495, 0.1584, 0.8051], ["Ca", 0.7114, 0.7108, 0.9431], ["O", 0.4175, 0.2287, 0.8111], ["O", 0.1311, 0.4235, 0.5753], ["Ca", 0.7617, 0.6362, 0.7648], ["O", 0.2326, 0.4101, 0.8249], ["O", 0.6517, 0.1639, 0.6259], ["Ca", 0.4135, 0.0471, 0.7884], ["Ca", 0.2328, 0.2605, 0.5869], ["O", 0.5762, 0.4205, 0.6515], ["Ca", 0.2272, 0.7942, 0.7954], ["Ca", 0.7765, 0.4081, 0.5218], ["Ca", 0.5616, 0.2684, 0.4592], ["O", 0.0582, 0.0626, 0.6405], ["Ca", 0.9344, 0.7406, 0.8191], ["O", 0.1119, 0.9733, 0.8961], ["Ca", 0.4625, 0.6923, 0.9033], ["O", 0.3572, 0.1209, 0.5977], ["O", 0.7501, 0.7947, 0.5566], ["O", 0.9115, 0.2918, 0.6378], ["O", 0.1914, 0.581, 0.4994], ["O", 0.9517, 0.3241, 0.5134], ["Ca", 0.9365, 0.6257, 0.6919], ["O", 0.4739, 0.6936, 0.7119], ["O", 0.9047, 0.8984, 0.4207], ["Ca", 0.2967, 0.5083, 0.5489], ["Ca", 0.5511, 0.5505, 0.5026], ["O", 0.2762, 0.7329, 0.9034], ["Ca", 0.2786, 0.2392, 0.8522], ["O", 0.5234, 0.5384, 0.4409], ["Ca", 0.591, 0.5428, 0.8413], ["O", 0.3296, 0.1414, 0.743], ["O", 0.3717, 0.4117, 0.7386], ["O", 0.9061, 0.7181, 0.6384], ["O", 0.6301, 0.3496, 0.8252], ["O", 0.3602, 0.1022, 0.9055], ["Ca", 0.4897, 0.5373, 0.6099], ["Ca", 0.8298, 0.5873, 0.8826], ["Ca", 0.56, 0.7705, 0.5625], ["O", 0.5356, 0.6753, 0.9611], ["Ca", 0.7987, 0.645, 0.5903], ["Ca", 0.9949, 0.1335, 0.5176], ["O", 0.8331, 0.8741, 0.9709], ["O", 0.0911, 0.205, 0.7218], ["Ca", 0.0993, 0.7023, 0.8851], ["Ca", 0.7472, 0.5318, 0.4411], ["Ca", 0.2635, 0.2969, 0.7775], ["Ca", 0.5423, 0.4803, 0.9348], ["Ca", 0.9679, 0.0717, 0.6982], ["O", 0.5772, 0.9047, 0.6673], ["O", 0.39, 0.3377, 0.4206], ["Ca", 0.4693, 0.2713, 0.6307], ["O", 0.0523, 0.8875, 0.7967], ["O", 0.391, 0.3825, 0.5861], ["O", 0.9279, 0.3593, 0.9772], ["Ca", 0.7856, 0.0306, 0.4472], ["Ca", 0.53, 0.3466, 0.7743], ["O", 0.1614, 0.2861, 0.8953], ["O", 0.1184, 0.6587, 0.8273], ["Ca", 0.9543, 0.3449, 0.5798], ["O", 0.1575, 0.3345, 0.4496], ["O", 0.6073, 0.6909, 0.6176], ["Ca", 0.0215, 0.5368, 0.9539], ["O", 0.2075, 0.5434, 0.9681], ["O", 0.757, 0.3314, 0.4388], ["Ca", 0.8178, 0.343, 0.9262], ["O", 0.6442, 0.3278, 0.9455], ["O", 0.311, 0.9336, 0.8305], ["Ca", 0.1986, 0.4877, 0.6298], ["O", 0.5889, 0.0111, 0.7373], ["O", 0.2363, 0.301, 0.6491], ["Ca", 0.004, 0.8815, 0.6485], ["O", 0.0913, 0.5261, 0.9004], ["O", 0.6437, 0.6119, 0.896], ["O", 0.3323, 0.3825, 0.5052], ["Ca", 0.3058, 0.9188, 0.8884], ["O", 0.0616, 0.9018, 0.7066], ["Ca", 0.2966, 0.9384, 0.4443], ["O", 0.6031, 0.517, 0.7595], ["Ca", 0.7304, 0.3446, 0.6268], ["Ca", 0.2346, 0.7302, 0.9605], ["O", 0.7999, 0.4516, 0.5806], ["O", 0.9501, 0.6648, 0.7536], ["O", 0.0992, 0.5077, 0.6821], ["Ca", 0.7178, 0.0122, 0.7794], ["O", 0.6138, 0.0894, 0.9733], ["O", 0.412, 0.4999, 0.891], ["Ca", 0.2944, 0.5702, 0.8473], ["Ca", 0.7331, 0.7671, 0.4953], ["Ca", 0.9526, 0.3132, 0.452], ["O", 0.5819, 0.0306, 0.822], ["O", 0.3435, 0.5936, 0.6465], ["Ca", 0.1181, 0.0038, 0.8365], ["Ca", 0.3392, 0.7339, 0.5022], ["O", 0.2407, 0.6496, 0.7506], ["O", 0.4801, 0.9349, 0.4336], ["O", 0.8858, 0.0707, 0.7532], ["Ca", 0.9618, 0.8892, 0.9204], ["O", 0.8313, 0.9762, 0.6641], ["Ca", 0.5121, 0.0237, 0.6184], ["Ca", 0.8792, 0.1111, 0.6207], ["O", 0.4385, 0.624, 0.5503], ["Ca", 0.2919, 0.48, 0.4541], ["Ca", 0.0587, 0.3986, 0.8566]]}, "structure_after_r2scan": {"lattice_angstrom": [[11.81, 0.0, 0.0], [0.0, 11.81, 0.0], [0.0, 0.0, 37.619]], "sites_fractional": [["In", 0.0066, 0.0385, 0.4105], ["In", 0.2222, 0.2591, 0.4002], ["In", 0.0065, 0.5115, 0.3893], ["In", 0.2346, 0.7251, 0.389], ["In", 0.5144, 0.0276, 0.3892], ["In", 0.7271, 0.2521, 0.3914], ["In", 0.4696, 0.4677, 0.3928], ["In", 0.7913, 0.7909, 0.3925], ["P", 0.1192, 0.3731, 0.3525], ["P", 0.3643, 0.1366, 0.3555], ["P", 0.1213, 0.8853, 0.3597], ["P", 0.3789, 0.6194, 0.3524], ["P", 0.6165, 0.3805, 0.3513], ["P", 0.879, 0.1323, 0.3589], ["P", 0.6324, 0.883, 0.3539], ["P", 0.8761, 0.6362, 0.3525], ["In", 0.9962, 0.2466, 0.3141], ["In", 0.2503, 0.9988, 0.3168], ["In", 0.0088, 0.7599, 0.3151], ["In", 0.2487, 0.4981, 0.3135], ["In", 0.494, 0.2459, 0.3138], ["In", 0.7573, 0.0071, 0.315], ["In", 0.5057, 0.7537, 0.3145], ["In", 0.7516, 0.505, 0.3141], ["P", 0.125, 0.125, 0.2747], ["P", 0.375, 0.375, 0.2747], ["P", 0.125, 0.625, 0.2747], ["P", 0.375, 0.875, 0.2747], ["P", 0.625, 0.125, 0.2747], ["P", 0.875, 0.375, 0.2747], ["P", 0.625, 0.625, 0.2747], ["P", 0.875, 0.875, 0.2747], ["In", 0.0, 0.0, 0.2354], ["In", 0.25, 0.25, 0.2354], ["In", 0.0, 0.5, 0.2354], ["In", 0.25, 0.75, 0.2354], ["In", 0.5, 0.0, 0.2354], ["In", 0.75, 0.25, 0.2354], ["In", 0.5, 0.5, 0.2354], ["In", 0.75, 0.75, 0.2354], ["P", 0.125, 0.375, 0.1962], ["P", 0.375, 0.125, 0.1962], ["P", 0.125, 0.875, 0.1962], ["P", 0.375, 0.625, 0.1962], ["P", 0.625, 0.375, 0.1962], ["P", 0.875, 0.125, 0.1962], ["P", 0.625, 0.875, 0.1962], ["P", 0.875, 0.625, 0.1962], ["In", 0.0, 0.25, 0.157], ["In", 0.25, 0.0, 0.157], ["In", 0.0, 0.75, 0.157], ["In", 0.25, 0.5, 0.157], ["In", 0.5, 0.25, 0.157], ["In", 0.75, 0.0, 0.157], ["In", 0.5, 0.75, 0.157], ["In", 0.75, 0.5, 0.157], ["P", 0.125, 0.125, 0.1177], ["P", 0.375, 0.375, 0.1177], ["P", 0.125, 0.625, 0.1177], ["P", 0.375, 0.875, 0.1177], ["P", 0.625, 0.125, 0.1177], ["P", 0.875, 0.375, 0.1177], ["P", 0.625, 0.625, 0.1177], ["P", 0.875, 0.875, 0.1177], ["In", 0.998, 0.9998, 0.0786], ["In", 0.2593, 0.2427, 0.0782], ["In", 0.0024, 0.5014, 0.0769], ["In", 0.2477, 0.7463, 0.0785], ["In", 0.4975, 0.0036, 0.0778], ["In", 0.752, 0.2473, 0.0786], ["In", 0.5041, 0.499, 0.0776], ["In", 0.7514, 0.7438, 0.0773], ["P", 0.1368, 0.3713, 0.04], ["P", 0.3914, 0.1345, 0.0353], ["P", 0.1153, 0.8682, 0.0389], ["P", 0.3697, 0.6189, 0.0386], ["P", 0.633, 0.3717, 0.0387], ["P", 0.8676, 0.1163, 0.0374], ["P", 0.6171, 0.8694, 0.0392], ["P", 0.8677, 0.6146, 0.0348], ["In", 0.0172, 0.233, 0.0051], ["In", 0.2486, 0.0028, 0.0074], ["In", 0.9574, 0.7771, 0.0], ["In", 0.2919, 0.4545, 0.9994], ["In", 0.5446, 0.2536, 0.9879], ["In", 0.7289, 0.9987, 0.9985], ["In", 0.4705, 0.7677, 0.0012], ["In", 0.7726, 0.4469, 0.9919], ["O", 0.9246, 0.5147, 0.4382], ["Ca", 0.2593, 0.2657, 0.7047], ["O", 0.758, 0.5933, 0.8234], ["O", 0.4428, 0.6774, 0.8216], ["Ca", 0.8888, 0.87, 0.7499], ["Ca", 0.7024, 0.9942, 0.5517], ["Ca", 0.5045, 0.7487, 0.4341], ["O", 0.4141, 0.367, 0.9708], ["O", 0.1473, 0.1914, 0.5312], ["Ca", 0.7879, 0.4103, 0.8132], ["O", 0.1726, 0.1009, 0.4241], ["O", 0.8413, 0.3768, 0.8683], ["Ca", 0.3801, 0.0106, 0.707], ["Ca", 0.4051, 0.7707, 0.6545], ["Ca", 0.0518, 0.5657, 0.7733], ["Ca", 0.094, 0.4013, 0.5123], ["O", 0.0395, 0.735, 0.9525], ["O", 0.706, 0.7043, 0.7037], ["Ca", 0.5693, 0.8471, 0.8336], ["Ca", 0.5737, 0.8327, 0.7252], ["O", 0.2742, 0.9071, 0.6632], ["Ca", 0.2398, 0.2143, 0.4799], ["Ca", 0.1647, 0.1133, 0.9256], ["Ca", 0.6935, 0.8077, 0.6506], ["Ca", 0.0361, 0.6531, 0.46], ["Ca", 0.2462, 0.5493, 0.7021], ["Ca", 0.4688, 0.9968, 0.9338], ["Ca", 0.3093, 0.0485, 0.5423], ["O", 0.3662, 0.1534, 0.6709], ["O", 0.3013, 0.7542, 0.4389], ["O", 0.3494, 0.882, 0.975], ["Ca", 0.1852, 0.8114, 0.7073], ["Ca", 0.6394, 0.0719, 0.6816], ["Ca", 0.3988, 0.6175, 0.7624], ["O", 0.696, 0.8378, 0.7791], ["O", 0.1255, 0.11, 0.9832], ["Ca", 0.1516, 0.059, 0.7622], ["Ca", 0.4299, 0.2963, 0.5373], ["O", 0.8901, 0.7559, 0.8814], ["O", 0.6896, 0.9695, 0.4945], ["Ca", 0.5387, 0.2043, 0.846], ["O", 0.4138, 0.1525, 0.4963], ["O", 0.1375, 0.6007, 0.413], ["O", 0.5118, 0.7635, 0.494], ["O", 0.8445, 0.1247, 0.562], ["Ca", 0.5699, 0.5648, 0.6948], ["O", 0.5667, 0.3684, 0.5072], ["O", 0.4983, 0.9702, 0.56], ["Ca", 0.0147, 0.3342, 0.6754], ["O", 0.9299, 0.1224, 0.4548], ["Ca", 0.2118, 0.0724, 0.6422], ["O", 0.9624, 0.3988, 0.7889], ["Ca", 0.497, 0.9699, 0.4932], ["O", 0.7015, 0.7309, 0.4344], ["Ca", 0.9602, 0.2258, 0.7674], ["O", 0.7134, 0.5787, 0.499], ["O", 0.8127, 0.5434, 0.9464], ["Ca", 0.232, 0.4254, 0.9053], ["O", 0.6246, 0.1331, 0.4175], ["O", 0.2649, 0.9173, 0.7478], ["O", 0.4903, 0.8765, 0.8885], ["O", 0.2868, 0.9227, 0.4999], ["O", 0.0945, 0.1812, 0.8086], ["Ca", 0.7087, 0.7052, 0.9401], ["O", 0.3914, 0.2302, 0.8137], ["O", 0.0945, 0.4376, 0.5732], ["Ca", 0.7192, 0.6463, 0.7659], ["O", 0.2181, 0.4134, 0.8374], ["O", 0.6036, 0.1756, 0.63], ["Ca", 0.3982, 0.0518, 0.788], ["Ca", 0.1996, 0.2778, 0.587], ["O", 0.5416, 0.4359, 0.6503], ["Ca", 0.1846, 0.8107, 0.7924], ["Ca", 0.7431, 0.4075, 0.5204], ["Ca", 0.533, 0.2696, 0.4584], ["O", 0.0241, 0.0546, 0.6382], ["Ca", 0.9062, 0.7415, 0.8194], ["O", 0.0916, 0.9643, 0.8948], ["Ca", 0.4557, 0.6965, 0.8989], ["O", 0.3225, 0.1337, 0.5953], ["O", 0.7167, 0.8013, 0.5567], ["O", 0.8758, 0.2993, 0.6363], ["O", 0.1629, 0.593, 0.4972], ["O", 0.9214, 0.3303, 0.5123], ["Ca", 0.9086, 0.6617, 0.6933], ["O", 0.4389, 0.6994, 0.7097], ["O", 0.897, 0.8975, 0.4216], ["Ca", 0.2642, 0.5184, 0.5482], ["Ca", 0.5238, 0.5559, 0.5019], ["O", 0.2612, 0.7262, 0.8954], ["Ca", 0.2534, 0.1892, 0.8529], ["O", 0.5113, 0.5468, 0.4397], ["Ca", 0.5672, 0.5343, 0.8418], ["O", 0.3007, 0.1581, 0.7493], ["O", 0.3216, 0.4222, 0.7422], ["O", 0.8597, 0.716, 0.635], ["O", 0.6085, 0.3509, 0.8177], ["O", 0.3382, 0.0877, 0.9019], ["Ca", 0.4479, 0.5475, 0.6096], ["Ca", 0.8202, 0.57, 0.8811], ["Ca", 0.526, 0.7797, 0.5615], ["O", 0.526, 0.6793, 0.9576], ["Ca", 0.7571, 0.6451, 0.5889], ["Ca", 0.9635, 0.1421, 0.5174], ["O", 0.8269, 0.871, 0.9708], ["O", 0.0657, 0.1996, 0.718], ["Ca", 0.0751, 0.6913, 0.8836], ["Ca", 0.7263, 0.5385, 0.4414], ["Ca", 0.2364, 0.3152, 0.7867], ["Ca", 0.5295, 0.4821, 0.9338], ["Ca", 0.9487, 0.0552, 0.6948], ["O", 0.5374, 0.9185, 0.6674], ["O", 0.3716, 0.3454, 0.4203], ["Ca", 0.4244, 0.2864, 0.6343], ["O", 0.0091, 0.8996, 0.795], ["O", 0.3586, 0.3916, 0.5853], ["O", 0.9232, 0.3506, 0.9747], ["Ca", 0.7658, 0.0267, 0.4466], ["Ca", 0.4943, 0.3501, 0.7697], ["O", 0.1333, 0.2614, 0.894], ["O", 0.0941, 0.6705, 0.8249], ["Ca", 0.919, 0.3516, 0.5785], ["O", 0.1319, 0.3402, 0.4463], ["O", 0.5652, 0.701, 0.6174], ["Ca", 0.0126, 0.5282, 0.9537], ["O", 0.2074, 0.5319, 0.9585], ["O", 0.736, 0.3389, 0.4389], ["Ca", 0.8223, 0.3311, 0.9229], ["O", 0.6601, 0.3479, 0.9538], ["O", 0.2437, 0.9827, 0.8243], ["Ca", 0.1438, 0.5093, 0.6294], ["O", 0.55, 0.0257, 0.7371], ["O", 0.1839, 0.3273, 0.6481], ["Ca", 0.9597, 0.8748, 0.6407], ["O", 0.0467, 0.5127, 0.8967], ["O", 0.6338, 0.6084, 0.8945], ["O", 0.2958, 0.3898, 0.5048], ["Ca", 0.2921, 0.9145, 0.8774], ["O", 0.9966, 0.857, 0.6991], ["Ca", 0.2783, 0.9455, 0.4421], ["O", 0.569, 0.5199, 0.7542], ["Ca", 0.691, 0.3498, 0.6258], ["Ca", 0.2315, 0.7224, 0.9542], ["O", 0.7611, 0.452, 0.5789], ["O", 0.907, 0.6776, 0.7576], ["O", 0.0556, 0.5253, 0.6845], ["Ca", 0.6858, 0.0297, 0.7765], ["O", 0.6069, 0.0901, 0.9693], ["O", 0.4086, 0.5053, 0.8874], ["Ca", 0.2828, 0.5875, 0.8453], ["Ca", 0.7072, 0.7712, 0.4962], ["Ca", 0.9281, 0.319, 0.4515], ["O", 0.5656, 0.035, 0.8218], ["O", 0.2964, 0.6077, 0.6443], ["Ca", 0.0576, 0.0162, 0.8381], ["Ca", 0.3138, 0.7411, 0.5004], ["O", 0.2062, 0.6627, 0.749], ["O", 0.4628, 0.9407, 0.4329], ["O", 0.849, 0.0742, 0.7469], ["Ca", 0.9483, 0.8783, 0.9213], ["O", 0.7963, 0.9814, 0.6592], ["Ca", 0.4747, 0.0369, 0.6171], ["Ca", 0.8538, 0.1185, 0.6197], ["O", 0.407, 0.6321, 0.5486], ["Ca", 0.2623, 0.4851, 0.4528], ["Ca", 0.0354, 0.371, 0.8521]]}, "definitions": "The barrier for holes is the channel's valence edge less the insulator's, and that for electrons is the insulator's conduction edge less the channel's. By our own rule, the glass's valence edge passes over one filled level for every 20 anions, which in oxides usually puts it 0.2 to 0.7 eV under the highest, and with nitrogen can put it further. Its conduction edge passes over up to as many empty levels that are spread over fewer than ten atoms.", "run_times": ["r²SCAN and HSE06 on the channel's crystal in our DFT code (8 atoms): 28 s on 16 vCPUs (AMD EPYC).", "melt, quench and vibrations of the glass with PET-MAD, 6 runs (112 atoms): 1,870 to 2,284 s each on 4 vCPUs (AMD EPYC).", "r²SCAN relaxation of the glass in our DFT code, 6 runs (112 atoms): 133 to 741 s each on 16 vCPUs (AMD EPYC).", "levels of the glass in our DFT code, once with HSE06 and twice with dielectric-dependent PBE0, 6 runs (112 atoms): 326 to 710 s each on 16 vCPUs (AMD EPYC, Intel Xeon).", "melt and quench of the insulator on the channel with PET-MAD, 10 runs (254 atoms): 542 to 1,240 s each on 16 vCPUs (AMD EPYC, Intel Xeon).", "r²SCAN relaxation of the stack in our DFT code, 10 runs (254 atoms): 349 to 692 s each on 16 vCPUs (AMD EPYC, Intel Xeon)."]}